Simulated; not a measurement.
{"formula": "LaIr3Pt2", "space_group": "P6/mmm", "property": "band gap", "method": {"name": "HSE06, without phonons or spin–orbit coupling", "program": "dft", "known_error": "In our tests HSE06 closed several narrow gaps, of up to 0.3 eV, and an optical one of 0.75 eV. A zero can also be false where the real crystal has a lower symmetry."}, "structure": {"cell": {"a": 5.365, "c": 4.348}, "sites": [["La", "1a", 0, 0, 0], ["Ir", "3g", 0.5, 0, 0.5], ["Pt", "2c", "1/3", "2/3", 0]], "relaxed_in": "r²SCAN", "starting_structure": "a calculated one from the Alexandria database"}, "values": {"band_gap_eV": 0.0, "band_gap_with_spin_orbit_eV": null}, "ground_state": {"method": "r²SCAN", "program": "dft", "energy_above_hull_meV_per_atom": 36, "band_gap_eV": 0.0, "band_gap_with_spin_orbit_eV": 0.0, "magnetic_order": "none"}, "notes_on_the_results": {"notes": ["HSE06 with spin–orbit coupling wasn't run, since so plain a metal would have no gap with it either."]}, "run_times": {"this_property": ["HSE06 single point with band energies (6 atoms, 150 k-points, bands at 5 k-points): 16 s on 16 vCPUs (AMD EPYC)."]}}